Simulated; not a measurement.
{"what": "Modifying a surface, as before an etch: added HF, on bare bixbyite Y₂O₃(111)", "coverage": "12 HF molecules in the cell, which is 6.2 per nm², or 12 for each (1×1) cell of the unreconstructed face", "series": "The coverage changes, through 1, 3, 6, 9, 12 and 18 in the cell.", "method": "Plane-wave PAW DFT in our DFT code, with a smooth cutoff centred on 570 eV, a Γ-centred 2×2 mesh, a dipole correction, and Gaussian smearing of 0.02 eV, extrapolated to zero. Slabs and gases were relaxed in r²SCAN+rVV10. RPBE, rev-vdW-DF2 and HSE06 are single points on the r²SCAN+rVV10 structures and lattice, and of those only rev-vdW-DF2 has dispersion. The cell keeps the untreated lattice, so a modified layer can be strained. Energies have no zero-point, thermal or spin–orbit terms, and none is a barrier. Each slab's energy had a search for lower electronic states, spin-polarised ones included (a lighter one in HSE06). Each gas is the lowest of a few shapes, in each functional's own lowest spin, which needn't be the measured ground state.", "starting_surface": "Y₄₈O₇₂, over 194.0 Å². The slab was cut from the bulk crystal, with 3 trilayers, of which the lowest is held. Its back is bare and relaxed.", "search": "Basin hopping with short anneals, on the learned potentials PET-MAD-XS and PET-MAD-S (1.6), which have no spin, tried 11,976 structures, with the added atoms on the surface, in its bonds and beneath it. From the lowest, 200 more were tried on another learned potential. The lowest structures with other added elements were also tried here, first on a learned potential. The surface's own atoms could move, but none was added or lost. A structure didn't count if a molecule had come off (but for a hydride that hydrogen bonds hold), if two like added atoms had bonded, if one lay among the held atoms, or if it stood over 6 Å above the starting top. DFT calculated 19 of them and relaxed 17, with PET-MAD-S choosing the optimiser's steps. The lowest in this cell needn't be the real surface's form, nor one that it can reach.", "known_errors": "This surface's values haven't been checked against measurements. On elemental metals, r²SCAN+rVV10 overbound 14 measured adatoms by a mean 12% of their bonds (0.41 eV), and RPBE erred by 5%. Against nine measured enthalpies of reactions among main-group gases, the bare electronic energies were off by a mean 2% (0.16 eV) in r²SCAN+rVV10, 8% in RPBE, 5% in rev-vdW-DF2 and 2% in HSE06. Against four of tungsten's fluorides, which also lack spin–orbit coupling, r²SCAN+rVV10 overbound by a mean 7% (0.9 eV). Removal energies haven't been checked against measurements, and aren't etch rates. They can jump by several eV between coverages, with how well the hole heals. Of about 1,600 whose remaining atoms another calculation also reached, a fifth were over 10% lower with the rest in its lowest known form. RPBE's removal energies can be far below the others'. In one test each on Si, TiN and HfO₂, relaxing the slabs in RPBE at its own volume raised them by 1, 5 and 19% (up to 0.65 eV), which closed under a fifth of that difference. A second search, twice as hard and from another seed, ended over 0.05 eV a cell above or below the first in 3 of 78 plain overlayers, and in 33 of 76 rebuilt layers. Those 33 differed by a median 3% of the mean reaction energy (0.04 eV), and four by over 10%. On the same structures and one k-point, VASP differed from our DFT code by a mean 0.7% in both 173 reaction energies (0.01 eV) and 100 removal energies (0.03 eV). Lower structures can still have been missed. A rebuilt layer's shift of levels depends on the structure that its search ended in, which all the methods share. In 76 such layers a second search moved it by a mean 22% (0.24 eV) in r²SCAN+rVV10, and by up to 2 eV, with a change of sign. It moved 78 plain overlayers' shifts by a mean 4%, and seven of those by 0.05 to 0.5 eV.", "lowest_structure_in_r²SCAN+rVV10": "Back bonds broken in the cell: 3. Added atoms that lie beneath a neighbour, other than H on N, O or a halogen: 3. Still whole: 0 of the 12 HF. New bonds among the surface's own atoms: 2 Y–O. Formed, and still on the surface: 1 H₂O (1 bonded to an atom of the surface).", "reaction_energies_eV (negative is downhill)": [{"reaction": "HF(g) → HF(surface, split or whole)", "mean_from_the_starting_surface": {"r²SCAN+rVV10": -2.41, "RPBE": -1.69, "rev-vdW-DF2": -2.15, "HSE06": -2.1}, "methods_on_its_sign": "they agree", "mean_from_9_to_12_in_the_cell": {"r²SCAN+rVV10": -1.89, "RPBE": -1.2, "rev-vdW-DF2": -1.66, "HSE06": -1.61}}], "taking_off_an_atom": {"about": "The energy to take one atom of the surface into the gas, alone or with ligands from within 5 Å. PET-MAD-S ranked up to 12 unlike atoms that have enough within that reach, mostly with only their own and the nearest others, and DFT relaxed what the easiest of those left behind. That had no further search, so each value is an upper bound on its reaction's energy in this cell. A lone atom was taken from a modified site. Bonds and moves are net changes, since a like atom can drop into the hole. Only these products were tried.", "from_this_surface": [{"leaves_as": "YF₃(g)", "its_unpaired_electrons_in_r²SCAN+rVV10": 0, "energy_eV": {"r²SCAN+rVV10": 7.04, "RPBE": 4.04, "rev-vdW-DF2": 6.16, "HSE06": 5.73}, "methods_on_the_sign": "they agree", "bonds_cut": {"Y–O": 6, "Y–F": 6}, "net_bonds_gained_by_the_rest": {"Y–O": 1, "Y–F": -1}, "its_ligands": "It had 1 of its 3 ligands, and took 2 from other atoms.", "atoms_tried": 12, "largest_move_of_the_rest_Å": 1.85}, {"leaves_as": "H₂O(g)", "its_unpaired_electrons_in_r²SCAN+rVV10": 0, "energy_eV": {"r²SCAN+rVV10": 0.83, "RPBE": 0.37, "rev-vdW-DF2": 0.73, "HSE06": 0.63}, "methods_on_the_sign": "they agree", "bonds_cut": {"Y–O": 1}, "net_bonds_gained_by_the_rest": {"Y–F": 1}, "its_ligands": "It had 2 of its 2 ligands already.", "atoms_tried": 12, "largest_move_of_the_rest_Å": 0.62}]}, "the_modified_layer": {"about": "All in r²SCAN+rVV10, as means over each group. For the surface's own atoms, two numbers are the values before and after the modification. Bonds are judged by distance. A back bond joins two of the starting surface's atoms, other than H and terminal groups, and counts as broken once it's 25% longer or another atom has gone into it. ICOHP (more negative for a stronger covalent bond, and not a bond energy) and the bond order ICOBI come from our DFT code's own, still provisional projection, and compare only between bonds of the same elements. Bader's charges are left out where their basins are in doubt. Löwdin's depend on the projection, and show only trends. An H on an anion can lie near enough to Y to count as bonded to it, here and in the removals, which is only a contact.", "added_atoms": [{"atoms": "7 F, bonded to 3 Y", "height_over_those_Å": 0.72, "Bader_charge_e": -0.85, "Löwdin_charge_e": -0.52, "F–Y": {"length_Å": 2.405, "range_Å": [2.26, 2.63], "ICOHP_eV": -2.36, "ICOBI": 0.25}}, {"atoms": "3 F, bonded to 4 Y, with at least one of those over 0.6 Å above it", "height_over_those_Å": 0.17, "Bader_charge_e": -0.84, "Löwdin_charge_e": -0.43, "F–Y": {"length_Å": 2.363, "range_Å": [2.18, 2.67], "ICOHP_eV": -2.29, "ICOBI": 0.22}}, {"atoms": "1 F, bonded to 2 Y", "height_over_those_Å": 1.4, "Bader_charge_e": -0.85, "Löwdin_charge_e": -0.55, "F–Y": {"length_Å": 2.399, "range_Å": [2.34, 2.46], "ICOHP_eV": -2.48, "ICOBI": 0.26}}, {"atoms": "1 F, bonded to 1 Y", "height_over_those_Å": 2.11, "Bader_charge_e": -0.82, "Löwdin_charge_e": -0.58, "F–Y": {"length_Å": 2.15, "ICOHP_eV": -4.24, "ICOBI": 0.5}}, {"atoms": "12 H, bonded to 1 O", "height_over_those_Å": 0.78, "Bader_charge_e": 0.58, "Löwdin_charge_e": 0.4, "H–O": {"length_Å": 0.965, "ICOHP_eV": -9.31, "ICOBI": 0.8}}], "lowest_and_highest_added_atom_over_the_starting_top_Å": [-3.34, 1.88], "mean_distance_to_the_nearest_like_added_atom_Å": {"F": 3.36, "H": 3.08}, "the_surface's_atoms": [{"atoms": "10 O, bonded to 1 H of the added atoms", "rise_Å": 0.45, "Bader_charge_e": [-1.46, -1.36], "change_of_Löwdin_charge_e": -0.01, "back_bonds_an_atom": {"before": 3.0, "kept": 3.0}, "kept_back_bonds": {"to": "Y", "length_Å": [2.204, 2.452], "ICOHP_eV": [-4.43, -2.53], "ICOBI": [0.612, 0.311]}}, {"atoms": "1 lifted O, bonded to 2 H of the added atoms", "rise_Å": 1.82, "Bader_charge_e": [-1.46, -1.25], "change_of_Löwdin_charge_e": 0.08, "back_bonds_an_atom": {"before": 3.0, "kept": 1.0, "broken": 2.0}, "kept_back_bonds": {"to": "Y", "length_Å": [2.176, 2.487], "ICOHP_eV": [-4.77, -2.27], "ICOBI": [0.688, 0.246]}}, {"atoms": "10 Y, bonded to 1 F of the added atoms", "rise_Å": -0.05, "Bader_charge_e": [2.2, 2.25], "change_of_Löwdin_charge_e": 0.06, "back_bonds_an_atom": {"before": 5.8, "kept": 5.8, "new": {"O": 0.1}}, "kept_back_bonds": {"to": "O", "length_Å": [2.28, 2.327], "ICOHP_eV": [-3.63, -3.29], "ICOBI": [0.48, 0.425]}}, {"atoms": "10 Y, bonded to 2 F of the added atoms", "rise_Å": 0.07, "Bader_charge_e": [2.19, 2.26], "change_of_Löwdin_charge_e": 0.08, "back_bonds_an_atom": {"before": 5.2, "kept": 5.1, "broken": 0.1}, "kept_back_bonds": {"to": "O", "length_Å": [2.249, 2.317], "ICOHP_eV": [-3.9, -3.35], "ICOBI": [0.534, 0.439]}}, {"atoms": "2 Y, bonded to 3 F of the added atoms", "rise_Å": 0.06, "Bader_charge_e": [2.19, 2.28], "change_of_Löwdin_charge_e": 0.11, "back_bonds_an_atom": {"before": 5.0, "kept": 4.0, "broken": 1.0}, "kept_back_bonds": {"to": "O", "length_Å": [2.236, 2.293], "ICOHP_eV": [-3.99, -3.55], "ICOBI": [0.546, 0.472]}}], "broken_back_bonds_in_the_cell": 3}, "levels_eV": {"about": "The edges are the highest filled and lowest empty levels on the mesh, from the vacuum over the top face. The whole slab's are often states of its untreated back, so the upper half's take only levels with a third or more of their weight above about the starting slab's middle, and can jump by 1 eV or more as a level crosses that share. They are a thin slab's, which may be surface states, and aren't the bulk's ionisation energy or electron affinity.", "edges": {"r²SCAN+rVV10": {"before": {"whole_slab": [-5.7, -2.19], "upper_half": [-5.7, -2.19]}, "after": {"whole_slab": [-4.53, -1.06], "upper_half": [-5.42, -1.06]}}, "HSE06": {"before": {"whole_slab": [-6.37, -1.99], "upper_half": [-6.37, -1.99]}, "after": {"whole_slab": [-5.17, -1.02], "upper_half": [-6.09, -1.02]}}}, "rise_of_the_vacuum_level_over_the_held_atoms'_potential": {"r²SCAN+rVV10": -1.18, "RPBE": -1.06, "rev-vdW-DF2": -1.17, "HSE06": -1.21}}, "other_structures": {"others_that_r²SCAN+rVV10_relaxed_to_within_0.01_to_0.2_eV_a_cell": 7, "some_with_other_sites_or_bonds (which needn't be the next lowest)": [{"r²SCAN+rVV10_energy_above_this_one_eV_a_cell": 0.11, "added_atoms": "12 H bonded to 1 O; 5 F bonded to 4 Y, with at least one of those over 0.6 Å above it; 3 F bonded to 3 Y; 2 F bonded to 1 Y; 1 F bonded to 3 Y, with at least one of those over 0.6 Å above it; 1 F bonded to 4 Y. Broken bonds of the surface's own: 2."}, {"r²SCAN+rVV10_energy_above_this_one_eV_a_cell": 3.55, "added_atoms": "12 H bonded to 1 O; 6 F bonded to 3 Y; 4 F bonded to 1 Y; 2 F bonded to 2 Y. Broken bonds of the surface's own: 0."}]}, "structure": {"about": "Relaxed in r²SCAN+rVV10, in Cartesian Å, and without its 34 deepest atoms.", "cell": [[14.966, 0.0, 0.0], [-7.483, 12.961, 0.0], [0.0, 0.0, 28.0]], "added": ["H 4.85 3.85 11.92", "F 11.66 0.11 11.51", "H 4.31 2.49 11.34", "H 7.22 8.70 11.22", "H 9.56 5.52 11.22", "H 7.34 2.11 11.16", "H -5.71 12.15 11.16", "H -0.26 1.93 11.10", "H -2.01 11.84 11.10", "H -1.97 5.25 11.08", "H 3.82 8.87 11.08", "H 11.41 1.97 11.08", "H 5.52 12.01 10.99", "F 3.23 1.77 10.43", "F 1.85 5.31 10.25", "F -3.82 8.65 10.24", "F 5.64 5.57 10.20", "F 1.83 11.82 10.19", "F -0.02 8.66 10.07", "F 5.47 1.18 8.87", "F 5.67 7.58 8.60", "F 11.20 4.31 8.50", "F 2.00 3.22 6.98", "F 7.44 12.93 6.70"], "others": ["O 5.13 3.01 11.54", "O 7.46 8.65 10.29", "O 9.48 5.52 10.26", "O 7.62 2.03 10.25", "O -5.69 11.87 10.24", "O 11.30 2.40 10.22", "O -0.08 2.01 10.16", "O 5.91 11.71 10.15", "O -1.98 11.84 10.14", "O 3.82 8.71 10.13", "O -1.92 5.37 10.13", "Y 11.26 0.02 9.40", "Y 9.30 9.72 9.27", "Y 5.73 3.40 9.16", "Y 1.84 3.16 9.16", "Y 9.36 3.16 9.11", "Y 7.60 6.50 9.09", "Y 3.67 6.45 9.09", "Y 0.07 12.91 9.06", "Y -3.73 6.57 9.01", "Y -0.09 6.46 8.97", "Y 1.90 9.68 8.95", "Y -1.85 9.79 8.93", "Y -3.88 12.85 8.91", "Y 7.45 12.90 8.90", "Y -1.83 3.18 8.88", "Y 5.60 9.82 8.86", "O 7.56 4.37 8.65", "O 3.75 4.28 8.64", "O 1.83 7.45 8.54", "O -1.94 7.66 8.50", "O 0.09 10.81 8.49", "O 0.07 4.25 8.43", "O 9.47 0.96 8.41", "O 9.39 7.71 8.35", "O 3.74 11.01 8.34", "O -3.95 10.67 8.32", "O 1.82 1.00 8.26", "O 12.98 1.01 8.22", "O 7.60 10.68 8.16", "O 5.71 3.19 7.00", "O 9.34 3.31 6.95", "O 7.42 6.43 6.94", "O 3.91 6.61 6.90", "O 7.20 0.09 6.89", "O 11.30 6.25 6.80", "O -3.48 12.95 6.73", "O -0.17 6.51 6.71", "O 1.90 9.53 6.70", "O -1.74 9.86 6.69", "O -1.95 3.46 6.67", "O 5.44 9.51 6.66", "Y 3.90 4.40 6.22", "Y 0.22 10.94 6.20", "Y 1.86 7.28 6.20", "Y -2.08 7.70 6.18", "Y 7.48 4.32 6.16", "Y 9.12 1.20 6.16", "Y 9.37 7.30 6.10", "Y 0.12 4.30 6.04", "Y 3.68 10.79 6.01", "Y -3.72 10.78 6.00", "Y 2.06 0.94 5.92", "Y 13.17 1.34 5.86", "Y 7.19 10.73 5.84", "Y 11.05 4.18 5.83", "Y 5.80 7.43 5.83", "Y 5.59 1.32 5.81", "O -5.73 11.59 5.44", "O 5.39 12.13 5.42", "O 0.25 2.14 5.38", "O 2.01 12.12 5.37", "O -4.03 8.68 5.35", "O 2.03 5.21 5.29", "O 11.04 1.89 5.21", "O 7.79 8.62 5.21", "O 3.67 2.42 5.17", "O 5.64 5.27 5.00", "O 7.55 2.27 4.98", "O 9.22 5.39 4.98", "O -0.06 10.62 4.08", "O 1.74 7.69 4.08", "O -1.70 7.60 4.08", "O -0.35 4.38 3.81", "O 3.86 10.46 3.81", "O -3.51 11.07 3.80"]}, "run_times": ["r²SCAN+rVV10 relaxation of the starting surface in our DFT code, with other functionals' single points (120 atoms): 1,367 s on 16 vCPUs (Intel Xeon).", "r²SCAN+rVV10 relaxations of a gas in our DFT code, with other functionals' single points, 3 runs (2 to 4 atoms): 286 to 1,851 s each on 8 vCPUs (AMD EPYC, Intel Xeon).", "relaxations with the treatment undone, on the learned potential PET-MAD-S (1.6): 185 s on 16 vCPUs (Intel Xeon).", "HSE06 single points in our DFT code, from r²SCAN+rVV10's states (120 atoms): 60 s on one H200.", "basin hopping on the learned potentials PET-MAD-XS and PET-MAD-S (1.6), 2 runs (144 atoms): 3,851 to 4,006 s each on 16 vCPUs (AMD EPYC).", "random changes to structures, with no calculation: 13 s on 4 vCPUs (AMD EPYC).", "relaxations with a learned potential, and not DFT, 5 runs (144 atoms): 2 to 26 s each on one shared H100.", "r²SCAN+rVV10 relaxations of a coverage's candidates in our DFT code, with other functionals' single points (144 atoms): 8,325 s on 16 vCPUs (Intel Xeon).", "r²SCAN+rVV10 relaxations of the surfaces that products leave behind, in our DFT code, with other functionals' single points (140 atoms): 2,852 s on 16 vCPUs (Intel Xeon).", "HSE06 single points in our DFT code, from r²SCAN+rVV10's states (144 atoms): 10,061 s on 32 vCPUs (AMD EPYC 9755)."]}